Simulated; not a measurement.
{"formula": "Bi2MnTiO6", "space_group": "R3", "property": "magnetic ordering temperature, exchange couplings and magnons", "method": {"name": "r²SCAN+U (U = 1.7 eV on Mn and 1.4 eV on Ti) fit to collinear orders' energies, with a classical Monte Carlo", "program": "The DFT code and UppASD 6.0.2", "known_error": "On oxides and fluorides with a U it was mostly too low, and came within a quarter of the measured ordering temperature for 7 of 9 in our first test but only 1 of 11 in a second, where it gave 0.1 to 2 times the measured one, and it was far too high for a ferromagnetic iodide."}, "notes": ["These values belong to the calculated collinear order, which may well not be the real one, and another order would have others.", "The couplings are from the energies of collinear orders, with the relaxed crystal held. 12 runs were made, in cells of up to 40 atoms. The k-meshes have 16 to 36 points.", "The Curie–Weiss temperature is much rougher than an ordering temperature, and can have the wrong sign where couplings compete.", "A coupling's neighbours are the number of such pairs that an atom of its first site has, on average.", "With the same couplings, quantum spins S would have mean-field and Curie–Weiss temperatures (S + 1)/S times as large as these classical ones.", "With a U the couplings and magnons may still be too strong. Classical spins order too low, which can hide that in the temperature.", "The values leave out spin–orbit coupling.", "The remaining notes are on the crystal's structure and ground state.", "In our tests on oxides, the gap in r²SCAN with a U missed measured ones by 0.5 eV on average, and was about as often too wide as too narrow.", "With spin–orbit coupling a gap in r²SCAN+U is usually too narrow, so it needn't be nearer the real one than the gap without.", "r²SCAN+U can choose the wrong magnetic order, or give one to a crystal that really has none."], "caution": "Some of these results are doubtful; see the notes after them.", "structure": {"cell": {"a": 5.677, "c": 14.164}, "sites": [["Bi", "3a", 0, 0, 0], ["Bi", "3a", 0, 0, 0.496], ["Mn", "3a", 0, 0, 0.7207], ["Ti", "3a", 0, 0, 0.2161], ["O", "9b", -0.0018, 0.5672, 0.9429], ["O", "9b", 0.0985, 0.3733, 0.7811]], "relaxed_in": "r²SCAN+U (U = 1.7 eV on Mn and 1.4 eV on Ti)", "starting_structure": "a calculated one from the Alexandria database"}, "values": {"neel_temperature_K": null, "mean_field_temperature_K": null, "curie_weiss_temperature_K": -7.2, "model_keeps_the_order": null, "magnon_bandwidth_meV": null, "mean_spins_with_what_they_induce_μB": {"Mn": 5.0}, "chief_couplings": [{"pair": "Mn–Mn", "distance_Å": 5.68, "neighbours": 6, "spins": "67% opposed", "J_meV": -0.2}, {"pair": "Mn–Mn", "distance_Å": 5.75, "neighbours": 6, "spins": "33% opposed", "J_meV": -0.06}, {"pair": "Mn–Mn", "distance_Å": 8.08, "neighbours": 6, "spins": "opposed", "J_meV": -0.05}]}, "ground_state": {"method": "r²SCAN+U", "program": "dft", "energy_above_hull_meV_per_atom": 22, "magnetic_order": "antiferromagnetic"}, "notes_on_the_results": {"notes": ["They are fitted to E = −Σ J e·e over pairs of unit vectors, so a positive J favours parallel spins. There are 3 couplings, out to 8.1 Å, which take in those of longer bonds. The fit misses the energies by 0.02 meV per spin, where those energies span 1.2 meV per spin.", "All of one atom's couplings add up to: Mn +0.60 meV. In such a sum each counts as positive where it favours this order. In the model, parallel spins lie 1.2 meV per spin above this order, with the structure held.", "Cooled in UppASD, the model ends in a spiral or canted state, 0.01 meV per spin below this order. That gain is 2.9% of the cooled state's energy. In that state the Mn–Mn pairs at 5.68 Å that are parallel in this order have a mean cosine of +0.17, and the Mn–Mn pairs at 5.68 Å that are opposed in this order have a mean cosine of −0.77. The gain is under twice what the fit misses its own energies by, so it doesn't show which state is really lower.", "In a classical Monte Carlo (UppASD) the cooled state orders at 0.85 K, against 2.4 K in mean field. Since that state isn't the collinear order that was calculated, neither of its temperatures is given as a value."]}, "run_times": {"this_property": ["r²SCAN+U single point, 10 runs (spin-polarised): from 12 s (20 atoms, 36 k-points) to 40 s (40 atoms, 3×3×3 k-mesh) on 16 vCPUs (AMD EPYC), summing to 3.4 min.", "r²SCAN+U single point, 2 runs (20 atoms, 32 k-points, spin-polarised): 14 to 15 s each on 4 vCPUs (AMD EPYC).", "UppASD, classical Heisenberg Monte Carlo temperature scan with the model's ground state (2 spins and 18 couplings per cell, supercells of some thousands of spins): 34 s on 16 vCPUs (AMD EPYC).", "Together these used 65 vCPU-minutes."]}}